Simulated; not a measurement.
{"formula": "ScFe2BC", "space_group": "Cmcm", "property": "magnetocrystalline anisotropy and orbital moments", "method": {"name": "r²SCAN with spin–orbit coupling, in the projected form, by second variation, summed by tetrahedra, without the spins' canting", "program": "dft", "known_error": "On 20 ferromagnetic metals in our tests, given their measured structures and orders, it had the measured easy direction for 16 and the anisotropy constant within a factor of two for 10, but another order can reverse its sign. r²SCAN has no unique form for spins that can tilt. On 60 random magnets with small cells, in the DFT code but with smearing, older PAW data and coarser k-meshes, the spin–orbit part in its multicollinear form, which we trust less, differed from the projected form's by a median of 21%, and had the other sign for 6."}, "notes": ["The anisotropy is for 0 K, and includes the dipolar energy. We haven't tested the orbital moments against measurements.", "The remaining notes are on the crystal's structure and ground state.", "r²SCAN puts the magnetic metals Cr, Fe and Co too low in energy beside many of their compounds, so one that has been made can seem unstable, most of all where that element is among its competing phases.", "r²SCAN can give a metal moments that are too large, or that the real one lacks, and can choose the wrong order."], "structure": {"cell": {"a": 3.259, "b": 10.097, "c": 6.523}, "sites": [["Sc", "4c", 0, 0.4593, 0.25], ["Fe", "8f", 0, 0.1737, 0.0609], ["B", "4c", 0, 0.7352, 0.25], ["C", "4a", 0, 0, 0]], "relaxed_in": "r²SCAN", "starting_structure": "a calculated one, made by putting other elements into a structure from the Materials Project or the Crystallography Open Database and relaxing it with the learned potential PET-OMat"}, "values": {"anisotropy_constant_MJ_per_m3": 0.86, "anisotropy_energy_meV_per_magnetic_atom": 0.14, "easy_axis": "b", "hard_axis": "c", "direction_is_clear_of_the_k_point_error": true, "orbital_moments_μB": {"spins along b": {"Fe": 0.051, "B": -0.004}, "spins along a": {"Fe": 0.026, "B": -0.001}}}, "ground_state": {"method": "r²SCAN", "program": "dft", "energy_above_hull_meV_per_atom": 75, "magnetic_order": "antiferromagnetic"}, "notes_on_the_results": {"notes": ["In the calculated order, spins are parallel out to 3.26 Å, and opposed in all of the Fe–Fe pairs at 3.60 Å and in none at 3.96 Å. The real crystal's pattern can be another.", "Spin–orbit coupling is added to the collinear state by second variation. In r²SCAN the spin moments within atomic spheres are Fe ±1.77, B ±0.15 μB.", "The easiest direction is b. Spins along a cost 0.144 meV per magnetic atom more, and along c, the hardest, 0.250. The barrier between the first two is K = 0.86 MJ/m³, to within about 0.02 from the k-points and how they are summed.", "In meV per magnetic atom, the energy along a less that along b is made of +0.192 from spin–orbit coupling in second variation with smearing, +0.005 from removing the smearing and −0.053 from the dipolar fields between the atoms (without a sample's shape). Half the change in each element's spin–orbit energy is Sc +0.004, Fe +0.187, B +0.000, C +0.000. That splits what two elements cause together equally between them, and would add up to the first part if second order were exact.", "Orbital moments are means over a site's atoms, projected on orthogonalised (Löwdin) atomic orbitals, in second variation, and positive where parallel to the atom's spin.", "The dipolar part is summed over the spin density of the run without spin–orbit coupling. It leaves out each atom's field on itself, taking an atom to be all the points that lie nearest to it. With touching spheres as the atoms, it would be −0.058 meV per magnetic atom, in place of −0.053.", "In its projected form, r²SCAN sees the spin density only along the direction that is being tested, so a tilt of the spins away from that direction has no exchange field. Symmetry lets the spins cant when they lie along some of these directions. The projected form leaves out the energy of that canting, which can exceed the whole anisotropy, and reverse its sign.", "The finest k-mesh has 1,600 points. The directions' energies are summed on it by tetrahedra, which have no smearing but converge more slowly with the k-mesh. The density, the spin and orbital moments and the elements' shares have a Gaussian smearing of 0.1 eV. The PAW data and the cutoff, of 561 eV, are the defaults of the DFT code."]}, "run_times": {"this_property": ["r²SCAN single point (20 atoms, 200 k-points, spin-polarised): 18 s on 8 vCPUs (Intel Xeon).", "NumPy and SciPy, dipolar sum over the spin density: 6 s on 8 vCPUs (Intel Xeon).", "r²SCAN single point with force-theorem magnetic anisotropy, continued from the converged state (20 atoms, 200 k-points, 1,600-point k-mesh for the non-self-consistent bands, spin-polarised): 4.9 min on 8 vCPUs (Intel Xeon).", "Together these used 42 vCPU-minutes."]}}